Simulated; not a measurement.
{"formula": "KNbS4", "space_group": "C2/c", "property": "spin–orbit splittings at the band edges", "method": {"name": "r²SCAN with spin–orbit coupling", "program": "dft", "known_error": "In our tests on 11 semiconductors with no atom heavier than tellurium, r²SCAN's split-off energies were typically 5% under the measured ones (in Carrier and Wei, arXiv:cond-mat/0403409), while its gaps are usually too narrow, and its spin splittings have had only one test against measurement (Sakano et al., arXiv:1205.3005)."}, "notes": ["The bands, and so the gap, were made self-consistent with spin–orbit coupling, with no atom moved.", "The crystal has an inversion, which with time reversal keeps every level twofold, so no band's spins are split.", "Coordinates of k are in the reciprocal axes of the conventional cell."], "caution": "The crystal's structure or ground state is in some doubt; see the notes after the results.", "structure": {"cell": {"a": 7.741, "b": 12.34, "c": 6.576, "beta": 93}, "sites": [["K", "4e", 0, 0.1337, 0.25], ["Nb", "4e", 0, 0.5604, 0.25], ["S", "8f", 0.1017, 0.2636, 0.6548], ["S", "8f", 0.2112, 0.5123, 0.5131]], "relaxed_in": "r²SCAN+rVV10", "starting_structure": "a calculated one from the Alexandria database"}, "values": {"r²SCAN_gap_without_the_coupling_eV": 0.97, "r²SCAN_gap_with_the_coupling_eV": 0.97, "valence_top_at": "near k = (0.5, 0, 0.21)", "conduction_bottom_at": "zone-boundary point k = (0, 1, 0)", "valence_spin_splitting_meV": 0, "valence_spin_splitting_coefficient_α_eV_Å": 0, "conduction_spin_splitting_meV": 0, "conduction_spin_splitting_coefficient_α_eV_Å": 0}, "ground_state": {"method": "r²SCAN+rVV10", "program": "dft", "energy_above_hull_meV_per_atom": 62, "magnetic_order": "none"}, "notes_on_the_results": {"notes": ["Without the coupling, neither edge is a threefold level that lies clear of the other bands, so no split-off energy is given.", "The remaining notes are on the crystal's structure and ground state.", "At its size, the gap in r²SCAN+rVV10 is typically 20 to 40% too narrow, by our tests, and can be under half the real one."]}, "run_times": {"this_property": ["r²SCAN single point, 2 runs (12 atoms): 7 s (36 k-points) and 14 s (120 k-points) on 4 vCPUs (AMD EPYC).", "r²SCAN single point with band energies (12 atoms, 36 k-points, bands at 80 k-points): 9 s on 16 vCPUs (AMD EPYC).", "r²SCAN single point with band energies (12 atoms, 36 k-points, bands at 16 k-points): 7 s on 4 vCPUs (AMD EPYC).", "r²SCAN+SOC single point with band energies (12 atoms, 36 k-points, with a search for the band edges over many further k-points): 8 s on 16 vCPUs (AMD EPYC).", "Together these used 6.4 vCPU-minutes."]}}